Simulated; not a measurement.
{"formula": "GeTe", "space_group": "R3m", "property": "point defect", "of": {"defect": "Cr on Ge's site"}, "method": {"name": "r²SCAN+rVV10 supercell at one k-point, searched from several starting structures in PBEsol, corrected for its size, and set against HSE06's band edges, with the energies of the states that are stable or nearly so from a larger supercell of 100 atoms", "program": "VASP 6.6.1, with our DFT code for the band edges and the permittivity, and pydefect 0.10.1 for the correction", "known_error": "Twenty-nine levels of Ti to Cu, nearly all in tetrahedral semiconductors, were 0.2 eV from measured ones on average, but both in gaps of over 3.5 eV were 0.8 too high; formation energies were 0.5 eV off for Schottky and Frenkel pairs, nearly all in halides, and a like calculation of neutral oxygen vacancies was 0.8 eV off; those tests had no larger supercell. This method failed a later check on impurities in Ge, which was that check's only host with a gap under 1 eV. It missed 7 of 21 measured levels, and we allowed at most a fifth. With each missed one put at a band edge, it was off by 24% of the gap on average, and a guess of mid-gap by 23%. That leaves out 9 more, which it hadn't settled or hadn't been run for. This method failed a later check on 3d metals on a host atom's site, though it would have passed without the cases in Ge. It missed 8 of 35 measured levels, and we allowed at most a fifth. With each missed one put at a band edge, it was off by 19% of the gap on average, and a guess of mid-gap by 23%. That leaves out 10 more, which it hadn't been run for. Of the 19 in hosts other than Ge it missed 1, and was off by 10%, against that guess's 24%."}, "notes": ["Charges from +4 to −2 were calculated, in a supercell of 50 atoms whose images lie 10.8 Å apart. There, at one mean-value k-point, away from Γ, VASP relaxed 46 defect structures with PBEsol, and then, with r²SCAN+rVV10, the best at each charge that the defect held. A relaxation stops, often at its first step in the second functional, once it is predicted to gain under 4 meV more in the first or 8 meV in the second, and that gain is counted. One that runs out of steps may have up to 50 meV left. The size correction (after Kumagai and Oba) uses a static permittivity of 39 to 104 by axis.", "Where Cr has a partly filled d or f shell, its levels are less sure, since r²SCAN misplaces such a shell.", "The remaining notes are on the crystal's structure and ground state.", "A real form can lie above another if it is made at high pressure or temperature. DFT can also misrank two forms, as r²SCAN puts rutile above anatase, and hcp Co above bcc.", "Without spin–orbit coupling, a narrow gap in r²SCAN+rVV10 of a compound of Sb, Te, Hg or Tl can be too wide as well as too narrow."], "caution": "Some of these results are doubtful; see the notes after them.", "structure": {"cell": {"a": 4.172, "c": 10.81}, "sites": [["Ge", "3a", 0, 0, 0], ["Te", "3a", 0, 0, 0.4677]], "relaxed_in": "r²SCAN+rVV10", "starting_structure": "a calculated one from the Materials Project"}, "values": {"host_band_gap_eV": 0.73, "stable_charges": [1, 0, -1], "transition_levels": [{"charges": "+1/0", "above_valence_band_eV": 0.09, "below_conduction_band_eV": 0.64}, {"charges": "0/-1", "above_valence_band_eV": 0.44, "below_conduction_band_eV": 0.28}], "formation_energy_with_fermi_level_at_valence_band_top_eV": {"+1": 0.98, "0": 1.06, "-1": 1.51}, "formation_energy_with_fermi_level_in_mid_gap_eV": 1.06, "growth_for_these_energies": {"favours_the_defect": "most", "chemical_potentials_from_elements_at_0_K_eV": {"Cr": -1.24, "Ge": 0.0}, "in_equilibrium_with": ["elemental Ge", "solid CrGeTe₃ from the Materials Project"]}, "unpaired_electrons": {"+1": 3, "0": 4, "-1": 5}, "capture_of_a_carrier": {"charge_before": -1, "captures": "hole", "zero_phonon_line_eV": 0.44, "relaxation_energy_eV": 0.06, "mean_phonon_energy_meV": null, "huang_rhys_factor": null, "classical_barrier_to_nonradiative_capture_eV": null, "emission_peak_if_radiative_eV": 0.38, "emission_width_at_300_K_eV": 0.14}}, "ground_state": {"method": "r²SCAN+rVV10", "program": "our DFT code", "energy_above_hull_meV_per_atom": 24, "magnetic_order": "none"}, "notes_on_the_results": {"notes": ["Aligned by the mean electrostatic potential, HSE06's valence-band top lies 0.09 eV below r²SCAN+rVV10's, and its conduction-band bottom 0.12 eV above r²SCAN+rVV10's, whose gap is 0.52 eV with the supercell's settings. These values leave out spin–orbit coupling, which narrows the ground state's gap by 0.08 eV. Unless it is said below, a deep level stays put while those edges move, so its depth changes by that edge's shift.", "With r²SCAN+rVV10, VASP also relaxed the states that are stable or nearly so in a larger supercell, of 100 atoms whose images lie 14.0 Å apart, and corrected them likewise. That changed their energies by −0.25 eV at +1, −0.13 eV at 0 and −0.04 eV at −1. The results include those changes, while the structures, the relaxation that follows a capture and any other state's energy are the first cell's. Counting from the valence-band top, the first cell alone gave (0/−1) at 0.36 eV. A still larger cell might move (+1/0) and the formation energy by up to as much again, either way.", "At a charge of +1, with three unpaired electrons and 85% of the atoms' spin on one Cr, it has 6 Te at 2.81 to 2.96 Å, where Ge had 6 Te at 2.81 to 3.23 Å, and lies 0.3 Å off the site. At a charge of 0, with four unpaired electrons and 87% of the atoms' spin on one Cr, it has 6 Te at 2.82 to 3.03 Å, where Ge had 6 Te at 2.81 to 3.23 Å. At a charge of −1, with five unpaired electrons and 85% of the atoms' spin on one Cr, it has 6 Te at 2.87 to 3.07 Å, where Ge had 6 Te at 2.81 to 3.23 Å.", "At a charge of −1 the defect can capture a hole from the valence-band top, which frees 0.44 eV. The atoms then move, by 2.1 amu^½ Å in mass-weighted distance, and give 0.06 eV to phonons, so the emission peaks at 0.38 eV. They relax too little within the cell for the phonons' energy to be told from noise, but by a classical estimate the band is 0.14 eV wide at half its height at 300 K. As it came, that energy is 12 meV, for a Huang–Rhys factor of 5.4, which is only for information. The two states' parabolas cross 0.55 eV up, which is the classical barrier to capture without light. Any error in HSE06's gap passes into these energies. This isn't the light of a transition within Cr's own d or f shells, which wasn't calculated. With so little relaxation the barrier can't be told from noise either. In our tests in GaN, this method's emission peaks were 0.15 to 0.9 eV too low.", "With the Fermi level at the valence-band top, the formation energy is 4.37 eV at a charge of +4, 3.77 eV at +2 and 5.07 eV at −2. By these runs those charges are never stable, and in a larger cell the defect may not keep them.", "The level (+1/0) lies inside r²SCAN's own valence band, and would leave the gap if it moved with that edge to HSE06's. The level (+1/0) lies so near the valence-band top that the charge +1 may not be stable. Only the nearest neighbours are listed, so longer bonds may be left out.", "The functionals r²SCAN+rVV10 and HSE06 agree that this defect can turn negative (an acceptor level), but not on whether it can also turn positive (a donor level): in r²SCAN+rVV10 it is stable at a charge of +1, 0 and −1; in HSE06 at 0 and −1. A level counts here however deep it is, and needn't dope the crystal. The one level that can be compared is (0/−1): r²SCAN+rVV10 and HSE06 put it 60% and 75% of the way up their gaps, and differ by 15% of the gap. These results aren't independent: the hybrid starts from r²SCAN+rVV10's structures and spins and tries no other charge, and r²SCAN+rVV10 takes HSE06's band edges. The defect wasn't calculated in DD-RSH-CAM.", "Across a series of dopants on Ge's site in this crystal, r²SCAN+rVV10 and HSE06 agree on the trend of the levels that both give as values. Among 13 dopants, 33 pairs of those levels have the same charges and lie at least 5% of the gap apart in some functional, and both put 33 of these pairs in the same order. That leaves out any level that one of them doesn't settle, on which they may agree less. On whether a dopant can turn positive, negative, both or neither anywhere in the gap, they agree for 17 of the 21 whose stable charges both give. DD-RSH-CAM has too few of those levels to be compared.", "The remaining notes are on the crystal's structure and ground state.", "The crystal lies 24 meV per atom above another structure of this formula, one from Alexandria in space group R-3m, whose strongest bonds, judged by their lengths, form layers."]}, "run_times": {"this_property": ["Our DFT code, r²SCAN single point, 2 runs (2 atoms): 4 s (9×9×9 k-mesh) and 7 s (196 k-points) on 4 vCPUs (Intel Xeon).", "Our DFT code, r²SCAN single point with band energies, 4 runs (2 atoms): from 4 s (432 k-points, bands at 45 k-points) to 12 s (432 k-points, bands at 249 k-points) on 4 vCPUs, summing to 24 s.", "Our DFT code, HSE06 single point with band energies (2 atoms, 7×7×7 k-mesh, bands at 8 k-points): 24 s on 16 vCPUs (AMD EPYC).", "Our DFT code, r²SCAN DFPT Γ-point phonons, permittivity and Born charges with their ground state (2 atoms, 9×9×9 k-mesh, 18×18×18 k-mesh for the density and further k-points of its own for the field's response): 2.0 min on 4 vCPUs (AMD EPYC).", "pydefect, finite-size charge corrections, 48 runs: 1 to 3 s each on 4 vCPUs (AMD EPYC), summing to 1.9 min.", "Its runs, timed or not, include those on the perfect crystal, and any on an element, but not those behind its hull of competing phases."]}}